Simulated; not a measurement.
{"formula": "ZnSiP2", "space_group": "I-42d", "property": "point defect", "of": {"defect": "Cr on Zn's site"}, "method": {"name": "HSE06 supercell at one k-point, with the atoms held where r²SCAN left them after a search in PBEsol, and corrected for its size", "program": "VASP 6.6.1, with our DFT code for the band gap and the permittivities, and pydefect 0.10.1 for the correction", "known_error": "Twelve levels of V to Ni in five semiconductors, none an oxide or halide, lay 0.2 eV too near the valence band on average and up to 0.75."}, "notes": ["Charges from +4 to −2 were calculated, in a supercell of 48 atoms whose images lie 10.0 Å apart. There, at one mean-value k-point, away from Γ, VASP relaxed 36 defect structures with PBEsol, and then, with r²SCAN, the best at each charge that the defect held. A relaxation stops, often at its first step in the second functional, once it is predicted to gain under 4 meV more in the first or 8 meV in the second, and that gain is counted. One that runs out of steps may have up to 50 meV left. The size correction (after Kumagai and Oba) uses a static permittivity of 11.2 to 11.3 by axis.", "Where Cr has a partly filled d or f shell, its levels are less sure, since its structures and spins are r²SCAN's, and a hybrid too can misplace such a shell.", "Only the nearest neighbours are listed, so longer bonds may be left out.", "The remaining notes are on the crystal's structure and ground state.", "The gap in r²SCAN is typically 20 to 30% too narrow, by our tests."], "structure": {"cell": {"a": 5.378, "c": 10.466}, "sites": [["Zn", "4a", 0, 0, 0], ["Si", "4b", 0, 0, 0.5], ["P", "8d", 0.2668, 0.25, 0.125]], "relaxed_in": "r²SCAN", "starting_structure": "a calculated one from the Open Quantum Materials Database"}, "values": {"host_band_gap_eV": 1.99, "stable_charges": [1, 0, -1], "transition_levels": [{"charges": "+1/0", "above_valence_band_eV": 0.34, "below_conduction_band_eV": 1.65}, {"charges": "0/-1", "above_valence_band_eV": 1.47, "below_conduction_band_eV": 0.52}]}, "ground_state": {"method": "r²SCAN", "program": "our DFT code", "energy_above_hull_meV_per_atom": 0, "magnetic_order": "none"}, "notes_on_the_results": {"notes": ["VASP then ran HSE06 on four of the defect's structures and on the perfect cell, with the atoms held. Those are the states that were stable in r²SCAN or might become so, and the hybrid hasn't tested any other charge. The valence-band top is the perfect cell's highest level, moved by r²SCAN's step from its k-point to the true top, and the gap of 2.0 eV is HSE06's by our DFT code.", "As the Fermi level rises through the gap, the defect's charge goes from +1 to 0, then −1. (+1/0) lies 0.34 eV above the valence-band top and 1.65 eV below the conduction-band bottom. (0/−1) lies 1.47 eV above the valence-band top and 0.52 eV below the conduction-band bottom.", "Counting from the valence-band top, the study from r²SCAN's energies, in the same gap, has (+1/0) at 0.63 eV; (0/−1) at 1.44 eV.", "At a charge of +1, with three unpaired electrons and 87% of the atoms' spin on one Cr, it has 4 P at 2.35 to 2.39 Å, where Zn had 4 P at 2.36 Å. At a charge of 0, with four unpaired electrons and 92% of the atoms' spin on one Cr, it has 4 P at 2.39 Å, where Zn had 4 P at 2.36 Å. At a charge of −1, with five unpaired electrons and 90% of the atoms' spin on one Cr, it has 4 P at 2.38 Å, where Zn had 4 P at 2.36 Å."]}, "run_times": {"this_property": ["Our DFT code, r²SCAN single point (8 atoms, 75 k-points): 4 s on 4 vCPUs (AMD EPYC).", "Our DFT code, HSE06 single point with band energies (8 atoms, 75 k-points, bands at 2 k-points): 25 s on 16 vCPUs (AMD EPYC).", "Our DFT code, r²SCAN single point with band energies (8 atoms, 147 k-points, bands at 4 k-points): 4 s on 4 vCPUs (AMD EPYC).", "Our DFT code, r²SCAN DFPT Γ-point phonons, permittivity and Born charges with their ground state (8 atoms, 5×5×5 k-mesh, further k-points of its own for the field's response): 18 s on 16 vCPUs (AMD EPYC).", "pydefect, finite-size charge corrections, 38 runs: 1 to 4 s each on 4 vCPUs (AMD EPYC), summing to 82 s.", "Its runs, timed or not, include those on the perfect crystal, and the semilocal search for the defect's structures."]}}